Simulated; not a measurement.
{"formula": "Mg2Pt2Al3", "space_group": "C2/m", "property": "relaxed structure and formation energy", "method": {"name": "r²SCAN", "program": "our DFT code", "known_error": "On alloys and other crystals with few anions or none in our tests, it missed measured formation enthalpies by 0.05 eV per atom and volumes by 1.5% on average. Its competing phases and elements may have used any of our builds. Put on one zero, their energies agreed within 0.13 meV per atom in nine of ten, but about one magnetic run in fifty ended in another state."}, "notes": ["A learned potential took the relaxation's first steps, and DFT finished it. No distortion of lower symmetry was looked for, except any that an order of spins or orbitals brings, so the crystal may be unstable against one.", "The values with spin–orbit coupling rest on a further run, with no atom moved. All the others leave it out. In our tests on six compounds, our DFT code and VASP differed by 0.01 eV per atom on average in the coupling's effect on the formation energy.", "The hull is built from a list of measured and predicted phases of these elements, in the same method. Most of those were relaxed by a learned potential and then loosely by DFT, which in a few left the potential's cell as it was.", "In our tests the cohesive energies of 22 transition metals missed by 0.4 eV per atom on average, and a compound carries its elements' errors in proportion.", "The states at the Fermi level are averaged over about 0.1 eV.", "A label such as Al1 counts that element's sites, in the structure's order.", "The formation energy is relative to hcp Mg, fcc Pt and fcc Al.", "Our list of phases has no other structure of this formula, so none was compared."], "structure": {"cell": {"a": 9.42, "b": 4.07, "c": 6.76, "beta": 112.18}, "sites": [["Mg", "4i", 0.3437, 0, 0.2002], ["Pt", "4i", 0.3669, 0, 0.7908], ["Al", "2a", 0, 0, 0], ["Al", "4i", 0.136, 0, 0.4491]], "relaxed_in": "r²SCAN", "before_relaxation": {"source": "a calculated one from the Alexandria database", "space_group": "C2/m", "cell": {"a": 9.491, "b": 4.088, "c": 6.759, "beta": 111.66}, "sites": [["Mg", "4i", 0.3435, 0, 0.2006], ["Pt", "4i", 0.366, 0, 0.7901], ["Al", "2a", 0, 0, 0], ["Al", "4i", 0.134, 0, 0.4505]]}}, "values": {"formation_energy_eV_per_atom": -0.831, "energy_above_hull_meV_per_atom": 17, "cohesive_energy_eV_per_atom": 4.48, "band_gap_eV": 0.0, "states_at_fermi_level_per_eV_per_atom": 0.24, "unenhanced_sommerfeld_coefficient_mJ_per_K2_per_mol_of_atoms": 0.56, "density_g_per_cm3": 7.19, "volume_Å3_per_atom": 17.14, "magnetic_order": "none", "formation_energy_with_spin_orbit_eV_per_atom": -0.82, "band_gap_with_spin_orbit_eV": 0.0, "states_at_fermi_level_with_spin_orbit_per_eV_per_atom": 0.24, "dimensions_of_bonding": 3, "is_polar": false, "nearest_neighbours_Å": {"Pt–Al": 2.5, "Mg–Pt": 2.7}, "neighbours": {"Mg": "4 Pt (1 at 2.70 and 3 at 2.86 Å), 8 Al at 3.00 to 3.32 Å and 2 Mg at 3.31 Å", "Pt": "5 Al (1 at 2.50, 2 at 2.52 and 2 at 2.60 Å), 4 Mg (1 at 2.70 and 3 at 2.86 Å) and 1 Pt at 2.99 Å", "Al1": "4 Pt at 2.52 Å, 2 Al at 2.81 Å and 6 Mg (2 at 3.00 and 4 at 3.11 Å)", "Al2": "3 Pt (1 at 2.50 and 2 at 2.60 Å), 4 Al (1 at 2.81, 2 at 2.85 and 1 at 2.89 Å) and 5 Mg (1 at 3.02, 2 at 3.07 and 2 at 3.32 Å)"}, "lowest_mixture_of_other_formulas": [{"formula": "Mg2PtAl", "space_group": "P6_3/mmc", "share_of_atoms": 0.571, "formation_energy_eV_per_atom": -0.759, "structure_is_from": "OQMD"}, {"formula": "PtAl2", "space_group": "Fm-3m", "share_of_atoms": 0.429, "formation_energy_eV_per_atom": -0.966, "structure_is_from": "the Materials Project"}], "energy_above_that_mixture_meV_per_atom": 17}, "notes_on_the_results": {"notes": ["The relaxed crystal is itself among the listed phases, one from Alexandria.", "No moments survive from a start with parallel spins."]}, "run_times": {"relaxation_and_ground_state": ["The learned potential PET-MAD, first guess at the structure, which DFT may not use (7 atoms): 12 s on 4 vCPUs (AMD EPYC).", "Our DFT code, r²SCAN single point, 3 runs (7 atoms): from 8 s (72 k-points, spin-polarised) to 12 s (288 k-points, spin-polarised, light settings) on 4 vCPUs (AMD EPYC), summing to 28 s.", "Our DFT code, r²SCAN single point (7 atoms, 800 k-points): 8 s on 16 vCPUs (AMD EPYC).", "Our DFT code, r²SCAN relaxation, 2 runs (7 atoms): 9 s (324 k-points, 7 steps) and 12 s (800 k-points, 5 steps) on 16 vCPUs (AMD EPYC).", "Our DFT code, r²SCAN single point with band energies (7 atoms, 400 k-points, bands at 482 k-points): 9 s on 16 vCPUs (AMD EPYC).", "Our DFT code, r²SCAN single point with density of states (7 atoms, 196 k-points, 1,568-point k-mesh for the density of states): 7 s on 16 vCPUs (AMD EPYC).", "Our DFT code, r²SCAN+SOC single point with density of states (7 atoms, 196 k-points, 1,568-point k-mesh for the density of states): 18 s on 16 vCPUs (AMD EPYC).", "Together these used 19 vCPU-minutes."]}}